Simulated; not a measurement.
{"formula": "MgNiSb", "space_group": "Pnma", "property": "optical response and colour of a metal", "method": {"name": "r²SCAN", "program": "dft", "known_error": "In our tests on 21 metals, its reflectance near 633 nm missed the measured one by 4 percentage points in the median, but by 19 to 28 in copper, TiN and AuAl₂, and in an earlier test by 38 in VN."}, "notes": ["The spectrum is that of independent particles, without local fields or spin–orbit coupling. The free electrons' damping isn't calculated, but taken as 0.1 eV. The transitions between bands are smeared by 0.1 eV, and their lifetimes, which would smooth peaks and dips, are left out.", "A reflectance is a flat surface's at normal incidence, and the colour is that of its mirror reflection in daylight. They and ε are means over polarisations. The film is free-standing and has that mean ε, and the sunlight is AM1.5G. The sphere is far smaller than the wavelength, and a value for a range is a mean over photon energy. The dip is the lowest clear local minimum from 390 to 750 nm, and its place is only rough.", "The lowest plasmon is taken as the first energy at which ε₁ rises through zero with an ε₂ under 2, or under 5 if that zero is sharp. The strongest peak of energy loss can lie far higher. Over 8 eV ε₁ often grazes zero, so the plasmon can be many eV wide, and another zero could have counted. Its energy hasn't been tested against measurement."], "values": {"unscreened_plasma_energy_of_free_electrons_eV": 4.14, "least_unscreened_plasma_energy_over_polarisations_eV": 3.85, "polarisation_of_plasmon_and_onset": "along b", "lowest_plasmon_eV": 15.09, "interband_onset_eV": null, "reflectance_percent": {"450 nm": 44, "550 nm": 45, "633 nm": 37, "650 nm": 37}, "permittivity_at_633_nm": {"ε1": 7.8, "ε2": 9.9}, "dip_in_reflectance": {"wavelength_nm": 650, "reflectance_percent": 37}, "interband_ε2": {"0.5 eV": 25, "0.75 eV": 24, "1 eV": 14, "1.25 eV": 13, "1.5 eV": 11, "2 eV": 10, "3 eV": 12, "5 eV": 9.8}, "colour_CIELAB": {"L*": 72, "a*": -8, "b*": -1, "C*": 8}, "sunlight_absorbed_by_an_opaque_piece_percent": 51, "daylight_through_a_10_nm_film_percent": 29, "width_of_hyperbolic_range_eV": 0.0, "absorption_of_a_small_sphere_in_water_um2_per_um3": {"400 to 700 nm": 14, "700 to 1350 nm": 9.4}, "mean_interband_ε2_from_800_to_2500_nm": 17}, "structure": {"cell": {"a": 7.421, "b": 4.188, "c": 7.015}, "sites": [["Mg", "4c", 0.0045, 0.25, 0.2099], ["Ni", "4c", 0.3968, 0.25, 0.9327], ["Sb", "4c", 0.2395, 0.25, 0.5962]], "relaxed_in": "r²SCAN", "starting_structure": "a calculated one from the Open Quantum Materials Database"}, "ground_state": {"method": "r²SCAN", "program": "dft", "energy_above_hull_meV_per_atom": 108, "magnetic_order": "none"}, "notes_on_the_results": {"notes": ["The free electrons' plasma energy is 4.14 eV (3.9 along a, 4.5 along b and 4.0 along c). The plasmon is given for light polarised along b, where the crystal conducts best. That polarisation's ε₁ first rises through zero at 1.45 eV, but with an ε₂ of 9.1 that is too damped to count as a plasmon. The lowest zero that is sharp, or has little loss, is the plasmon at 15.09 eV.", "Up to 8 eV, the mean ε₂ of the transitions between bands has a local peak of 18 at 2.4 eV. For light polarised along b, the ε₂ of the transitions between bands is already over 1 at 0.3 eV, the lowest energy that is looked at, so no onset is given. A clear window, in which it stays under 1 just above the plasmon, is looked for only where the plasmon lies under 5 eV.", "Between 0.5 and 5 eV, a small sphere of it in water absorbs with its most prominent peak at 1.55 eV, where its cross-section for each volume is 11 μm² per μm³ and ε is 1.9 + 9.0i for the polarisation that absorbs most. By 5 eV that cross-section has risen further, to 47. The sphere's plasmon needs ε₁ near −3.5 and a small ε₂.", "From 3.60 eV to 4.56 eV, ε₁ is negative for one polarisation and positive for another, and that is the widest of several such stretches. But to count as hyperbolic it has to be larger in size than ε₂ in both, and no such range is 0.05 eV wide. Within that stretch it comes nearest at 4.19 eV, where ε is −1.4 + 10i along a, −0.78 + 9.1i along b and 1.2 + 8.6i along c.", "The remaining notes are on the crystal's structure and ground state.", "The crystal lies 108 meV per atom above another structure of this formula, one from the Materials Project in space group F-43m."]}, "run_times": {"this_property": ["r²SCAN single point with independent-particle optics (12 atoms, 270 k-points, 135-point k-mesh for the optics, 172 bands, k·p interpolation between the k-points): 4.2 min on 4 vCPUs (Intel Xeon)."]}}